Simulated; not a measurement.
{"formula": "Ba3Mo2O8", "space_group": "C2", "property": "shifts of the vibrations at Γ with pressure", "method": {"name": "harmonic modes at Γ, from force constants by displacements in r²SCAN+U, in cells with 2% less and more volume, with the shape and atoms relaxed, in the same magnetic order", "program": "The DFT code, with our own scripts for the modes and their slopes", "known_error": "We haven't tested a magnet's slopes against measurement, but in 14 insulators without moments, half of 62 measured slopes, all under 10 cm⁻¹ per GPa, were met within 0.4."}, "notes": ["A Grüneisen parameter is −d ln ν/d ln V, and a slope is that times the frequency over the bulk modulus, both at zero pressure and 0 K.", "Under 50 cm⁻¹ neither a Grüneisen parameter nor a slope counts as a value, since a small error in the forces can change them much.", "In our tests, two codes' Grüneisen parameters differed by up to 0.15 for lines above 170 cm⁻¹, and mostly by up to 0.4 for those from 90 to 150, and none under 90 was compared. For a line near 90 cm⁻¹ that pressure softens fast, they were −5.9 and −4.4.", "Polar modes are taken at their transverse frequencies.", "The cell's angles change too, so the axes' changes needn't add up to the volume's.", "The remaining notes are on the crystal's structure and ground state.", "The gap in r²SCAN+U may be too narrow, but a U on Mo or W can also open a gap in a crystal that is really a metal.", "r²SCAN+U can choose the wrong magnetic order, or give one to a crystal that really has none.", "A U can give moments to a compound with one d electron that really has none, as it does the metal SrVO₃, and VO₂, whose ions really pair.", "With a U, an order of the d orbitals can distort a crystal far more than it really does."], "caution": "Some of these results are doubtful; see the notes after them.", "structure": {"cell": {"a": 10.433, "b": 5.952, "c": 7.898, "beta": 116.34}, "sites": [["Ba", "2a", 0, 0, 0], ["Ba", "4c", 0.2041, 0.9668, 0.6057], ["Mo", "4c", 0.0984, 0.4679, 0.7875], ["O", "4c", 0.0129, 0.7207, 0.298], ["O", "4c", 0.0341, 0.2411, 0.3117], ["O", "4c", 0.1926, 0.369, 0.0314], ["O", "4c", 0.2319, 0.4694, 0.6945]], "relaxed_in": "r²SCAN+U (U = 2.7 eV on Mo)", "starting_structure": "a calculated one from the Open Quantum Materials Database"}, "values": {"highest_mode_slope_cm-1_per_GPa": 4.1, "highest_mode_gruneisen_parameter": 0.27, "least_gruneisen_parameter_of_modes_from_50_cm-1": null, "modes": [{"frequency_cm-1": 40, "symmetry": "B", "allowed_in": "Raman and infrared", "gruneisen_parameter": null, "slope_cm-1_per_GPa": null, "kinetic_energy_and_motion": "O 60%, Ba 37%; turns MoO₄ groups"}, {"frequency_cm-1": 67, "symmetry": "A", "allowed_in": "Raman and infrared", "gruneisen_parameter": 1.8, "slope_cm-1_per_GPa": 2.1, "kinetic_energy_and_motion": "Ba 71%, O 23%"}, {"frequency_cm-1": 74, "symmetry": "A", "allowed_in": "Raman and infrared", "gruneisen_parameter": null, "slope_cm-1_per_GPa": null, "kinetic_energy_and_motion": "O 76%, Ba 21%; turns MoO₄ groups"}, {"frequency_cm-1": 78, "symmetry": "B", "allowed_in": "Raman and infrared", "gruneisen_parameter": -0.2, "slope_cm-1_per_GPa": -0.2, "kinetic_energy_and_motion": "O 59%, Ba 35%"}, {"frequency_cm-1": 84, "symmetry": "B", "allowed_in": "Raman and infrared", "gruneisen_parameter": 1.1, "slope_cm-1_per_GPa": 1.6, "kinetic_energy_and_motion": "Ba 59%, O 27%"}, {"frequency_cm-1": 89, "symmetry": "A", "allowed_in": "Raman and infrared", "gruneisen_parameter": 0.8, "slope_cm-1_per_GPa": 1.3, "kinetic_energy_and_motion": "Ba 69%, Mo 18%"}, {"frequency_cm-1": 95, "symmetry": "B", "allowed_in": "Raman and infrared", "gruneisen_parameter": 2.6, "slope_cm-1_per_GPa": 4.5, "kinetic_energy_and_motion": "Ba 51%, Mo 30%, O 20%"}, {"frequency_cm-1": 96, "symmetry": "A", "allowed_in": "Raman and infrared", "gruneisen_parameter": 0.5, "slope_cm-1_per_GPa": 0.9, "kinetic_energy_and_motion": "Ba 71%, O 19%"}, {"frequency_cm-1": 100, "symmetry": "A", "allowed_in": "Raman and infrared", "gruneisen_parameter": 0.8, "slope_cm-1_per_GPa": 1.5, "kinetic_energy_and_motion": "Mo 35%, Ba 34%, O 31%"}, {"frequency_cm-1": 103, "symmetry": "B", "allowed_in": "Raman and infrared", "gruneisen_parameter": 1.8, "slope_cm-1_per_GPa": 3.3, "kinetic_energy_and_motion": "Ba 51%, Mo 27%, O 22%"}, {"frequency_cm-1": 118, "symmetry": "A", "allowed_in": "Raman and infrared", "gruneisen_parameter": 1.3, "slope_cm-1_per_GPa": 2.7, "kinetic_energy_and_motion": "O 44%, Ba 37%, Mo 19%"}, {"frequency_cm-1": 125, "symmetry": "A", "allowed_in": "Raman and infrared", "gruneisen_parameter": 0.4, "slope_cm-1_per_GPa": 0.9, "kinetic_energy_and_motion": "O 51%, Mo 42%"}, {"frequency_cm-1": 130, "symmetry": "B", "allowed_in": "Raman and infrared", "gruneisen_parameter": 1.1, "slope_cm-1_per_GPa": 2.6, "kinetic_energy_and_motion": "Ba 68%, O 16%, Mo 16%"}, {"frequency_cm-1": 140, "symmetry": "B", "allowed_in": "Raman and infrared", "gruneisen_parameter": 1.1, "slope_cm-1_per_GPa": 2.9, "kinetic_energy_and_motion": "O 47%, Ba 32%, Mo 21%"}, {"frequency_cm-1": 149, "symmetry": "B", "allowed_in": "Raman and infrared", "gruneisen_parameter": 1.6, "slope_cm-1_per_GPa": 4.2, "kinetic_energy_and_motion": "O 43%, Ba 43%"}, {"frequency_cm-1": 158, "symmetry": "A", "allowed_in": "Raman and infrared", "gruneisen_parameter": 2.2, "slope_cm-1_per_GPa": 6.2, "kinetic_energy_and_motion": "O 53%, Ba 26%, Mo 21%"}, {"frequency_cm-1": 174, "symmetry": "A", "allowed_in": "Raman and infrared", "gruneisen_parameter": 1.69, "slope_cm-1_per_GPa": 5.3, "kinetic_energy_and_motion": "O 93%; turns MoO₄ groups"}, {"frequency_cm-1": 202, "symmetry": "B", "allowed_in": "Raman and infrared", "gruneisen_parameter": 0.96, "slope_cm-1_per_GPa": 3.5, "kinetic_energy_and_motion": "O 94%; turns MoO₄ groups"}, {"frequency_cm-1": 221, "symmetry": "B", "allowed_in": "Raman and infrared", "gruneisen_parameter": 0.9, "slope_cm-1_per_GPa": 3.6, "kinetic_energy_and_motion": "O 94%; bends MoO₄ groups"}, {"frequency_cm-1": 240, "symmetry": "A", "allowed_in": "Raman and infrared", "gruneisen_parameter": 0.5, "slope_cm-1_per_GPa": 2.2, "kinetic_energy_and_motion": "O 67%, Mo 31%; bends MoO₄ groups"}, {"frequency_cm-1": 252, "symmetry": "B", "allowed_in": "Raman and infrared", "gruneisen_parameter": 0.86, "slope_cm-1_per_GPa": 3.9, "kinetic_energy_and_motion": "O 74%, Mo 23%; bends MoO₄ groups"}, {"frequency_cm-1": 268, "symmetry": "A", "allowed_in": "Raman and infrared", "gruneisen_parameter": 0.7, "slope_cm-1_per_GPa": 3.4, "kinetic_energy_and_motion": "O 97%; bends MoO₄ groups"}, {"frequency_cm-1": 274, "symmetry": "B", "allowed_in": "Raman and infrared", "gruneisen_parameter": 0.86, "slope_cm-1_per_GPa": 4.2, "kinetic_energy_and_motion": "O 77%, Mo 22%; bends MoO₄ groups"}, {"frequency_cm-1": 293, "symmetry": "A", "allowed_in": "Raman and infrared", "gruneisen_parameter": 0.23, "slope_cm-1_per_GPa": 1.2, "kinetic_energy_and_motion": "O 89%; bends MoO₄ groups"}, {"frequency_cm-1": 305, "symmetry": "A", "allowed_in": "Raman and infrared", "gruneisen_parameter": 0.11, "slope_cm-1_per_GPa": 0.6, "kinetic_energy_and_motion": "O 89%; bends MoO₄ groups"}, {"frequency_cm-1": 306, "symmetry": "B", "allowed_in": "Raman and infrared", "gruneisen_parameter": 1.08, "slope_cm-1_per_GPa": 6.0, "kinetic_energy_and_motion": "O 90%; bends MoO₄ groups"}, {"frequency_cm-1": 342, "symmetry": "B", "allowed_in": "Raman and infrared", "gruneisen_parameter": 0.85, "slope_cm-1_per_GPa": 5.2, "kinetic_energy_and_motion": "O 94%; bends MoO₄ groups"}, {"frequency_cm-1": 377, "symmetry": "A", "allowed_in": "Raman and infrared", "gruneisen_parameter": 0.74, "slope_cm-1_per_GPa": 5.0, "kinetic_energy_and_motion": "O 94%; bends MoO₄ groups"}, {"frequency_cm-1": 661, "symmetry": "B", "allowed_in": "Raman and infrared", "gruneisen_parameter": 0.54, "slope_cm-1_per_GPa": 6.5, "kinetic_energy_and_motion": "O 87%; stretches Mo–O antisymmetrically"}, {"frequency_cm-1": 671, "symmetry": "A", "allowed_in": "Raman and infrared", "gruneisen_parameter": 0.54, "slope_cm-1_per_GPa": 6.6, "kinetic_energy_and_motion": "O 85%, Mo 15%; stretches Mo–O antisymmetrically"}, {"frequency_cm-1": 704, "symmetry": "A", "allowed_in": "Raman and infrared", "gruneisen_parameter": 0.63, "slope_cm-1_per_GPa": 8.0, "kinetic_energy_and_motion": "O 80%, Mo 20%; stretches Mo–O antisymmetrically"}, {"frequency_cm-1": 711, "symmetry": "B", "allowed_in": "Raman and infrared", "gruneisen_parameter": 0.43, "slope_cm-1_per_GPa": 5.5, "kinetic_energy_and_motion": "O 80%, Mo 20%; stretches Mo–O antisymmetrically"}, {"frequency_cm-1": 712, "symmetry": "A", "allowed_in": "Raman and infrared", "gruneisen_parameter": -0.04, "slope_cm-1_per_GPa": -0.5, "kinetic_energy_and_motion": "O 80%, Mo 19%; stretches Mo–O antisymmetrically"}, {"frequency_cm-1": 716, "symmetry": "B", "allowed_in": "Raman and infrared", "gruneisen_parameter": 0.29, "slope_cm-1_per_GPa": 3.7, "kinetic_energy_and_motion": "O 81%, Mo 19%; stretches Mo–O antisymmetrically"}, {"frequency_cm-1": 832, "symmetry": "A", "allowed_in": "Raman and infrared", "gruneisen_parameter": 0.32, "slope_cm-1_per_GPa": 4.8, "kinetic_energy_and_motion": "O 100%; stretches Mo–O symmetrically"}, {"frequency_cm-1": 834, "symmetry": "B", "allowed_in": "Raman and infrared", "gruneisen_parameter": 0.27, "slope_cm-1_per_GPa": 4.1, "kinetic_energy_and_motion": "O 100%; stretches Mo–O symmetrically"}], "bulk_modulus_GPa": 56, "percent_change_of_axes_for_1_percent_of_volume": {"a": 0.48, "b": 0.34, "c": 0.19}}, "ground_state": {"method": "r²SCAN+U", "program": "dft", "energy_above_hull_meV_per_atom": 73, "magnetic_order": "antiferromagnetic"}, "notes_on_the_results": {"notes": ["The lines at 40 and 74 cm⁻¹ move too unevenly on the two sides to have a single slope. Squeezing and stretching give Grüneisen parameters of 14.96 and 1.44 at 40 cm⁻¹; 2.72 and 0.46 at 74 cm⁻¹. Any other figure for such a line is the mean of the two sides', and counts as no value.", "A separate calculation of its harmonic spectrum, by frozen waves, found no imaginary mode at its own wavevectors.", "The remaining notes are on the crystal's structure and ground state.", "The crystal's relaxation began in space group R-3m with 13 atoms in the primitive cell, and didn't keep that symmetry."]}, "run_times": {"this_property": ["r²SCAN+U relaxation in a fixed cell, 9 runs (26 atoms, 108 k-points, spin-polarised): from 72 s (4 steps) to 4.9 min (7 steps) on 16 vCPUs, summing to 20 min.", "r²SCAN+U finite-difference Γ-point phonons with their ground state, 3 runs (26 atoms, 36 k-points, spin-polarised): 8.3 to 24 min each on 16 vCPUs, summing to 55 min.", "Together these used 20 vCPU-hours."]}}